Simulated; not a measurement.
{"formula": "MnRh2Al3", "space_group": "P4/mmm", "property": "magnetic moments under pressure", "method": {"name": "r²SCAN, from cells of slightly less and more volume with the shape and atoms relaxed, at 0 K", "program": "dft", "known_error": "In our tests of r²SCAN on three strongly magnetic metals, the net moment's fall with pressure was within 12% of the measured one in two of them, but three times too small in YFe₂, and in 29 crystals whose d ln m/d ln V was 1 or more, another meta-GGA found no magnetic order in half, and typically differed by a factor of two in the rest."}, "notes": ["The remaining notes are on the crystal's structure and ground state.", "r²SCAN can give a metal moments that are too large, or that the real one lacks, and can choose the wrong order."], "caution": "The crystal's structure or ground state is in some doubt; see the notes after the results.", "values": {"log_moment_slope_with_log_volume": 1.95, "hydrostatic_bulk_modulus_GPa": 153}, "structure": {"cell": {"a": 2.925, "c": 9.366}, "sites": [["Mn", "1a", 0, 0, 0], ["Rh", "2g", 0, 0, 0.3373], ["Al", "1d", 0.5, 0.5, 0.5], ["Al", "2h", 0.5, 0.5, 0.1737]], "relaxed_in": "r²SCAN", "starting_structure": "a calculated one from the Alexandria database"}, "ground_state": {"method": "r²SCAN", "program": "dft", "energy_above_hull_meV_per_atom": 24, "magnetic_order": "ferromagnetic", "kind_of_order_is_decided_in_this_method": false}, "notes_on_the_results": {"notes": ["With 2% less and more volume (steps of 0.02 in ln V), and the shape and atoms relaxed, in the same magnetic order, the pressure changes by +3.19 and −2.91 GPa, which is a bulk modulus of 153 GPa. Each 1% of volume changes a by 0.28% and c by 0.45%.", "The integral of the spin density's size, which is 0.59 μB per atom, changes by −4.00% when squeezed and by +3.81% when stretched, so d ln m/d ln V is 1.95. The net moment changes by −0.082 and +0.079 μB per formula unit.", "The remaining notes are on the crystal's structure and ground state.", "The magnetic order is undecided, since the lowest states are too close to rank with confidence."]}, "run_times": {"this_property": ["r²SCAN relaxation in a fixed cell, 7 runs (6 atoms, 1,152 k-points, spin-polarised): from 10 s (2 steps) to 18 s (4 steps) on 16 vCPUs, summing to 93 s."]}}